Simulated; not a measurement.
{"step": "Ta(HI)(NH)I* → Ta(NH)I* + HI*", "face": "ε-TaN(10-11)", "about": "Part of a network of reactions for the thermal atomic layer deposition of TaN on itself. The slab was cut from the crystal at rev-vdW-DF2's lattice (a = 5.210, c = 2.913 Å), and is 9.2 Å thick, with its lowest 58% of atoms held and N outermost. In rev-vdW-DF2 it had the lowest surface energy of 12 endings with the film's own formula, of 4 low-index faces that aren't polar, each in its smallest cell. In rev-vdW-DF2's tests of this slab with Cl, CO and an adatom, a finer k-mesh than the energies' moved an energy of adsorption by up to 0.02 eV (0.7%), a wider cell (where the site was the same) by 0.006 eV (0.3%), and more held layers by 0.03 eV (1.1%), where the percentages are of those energies' mean size. Vibrations are taken on a rigid slab, so by the reduced mass the stretch of a bond to one of its N, other than H's, can be a quarter or more too low. The film is taken to be this form of the crystal, though it may grow in another, or be amorphous.", "method": "Plane-wave PAW DFT in our DFT code. rev-vdW-DF2 made the structures and vibrations, from starts that learned potentials proposed, and r²SCAN+rVV10, optB88-vdW and RPBE are single points on those structures. optB88-vdW is close kin to rev-vdW-DF2, so their agreement shows little, and RPBE has no dispersion, so it binds large fragments too weakly. A star marks what is adsorbed. Each fragment is alone in its cell on a clean face, where a film that grows is crowded and rough. Energies are electronic, with no zero-point energy unless they say so. The slab is Ta48N48, with its lowest 56 atoms held, in a cell of 1.12 nm² by 27.5 Å, with a dipole correction. Its k-mesh is 2×2 shifted for structures and 3×3 shifted for energies, which are extrapolated from a Gaussian smearing of 0.2 eV. Each energy had a search for lower electronic states. rev-vdW-DF2's also tested for a magnet, and the other methods have spin only where it found one. Wavenumbers are with the slab held still, so by the reduced mass the stretch of a bond to one of its atoms is too low, by up to about half where that atom is much the lighter. Reactants and products are each at their lowest found, and apart, from runs that aren't among those timed here. Atoms count as bonded within 1.22 times the sum of their covalent radii plus 0.1 Å, and hollows of different stacking aren't told apart.", "search": "The learned potential PET-MAD began 18 scans and 40 guesses with the bonds half made, and refined the lowest, which it also tried at 24 other places. Another learned potential climbed from 32 copies of the lowest tops. DFT tried 4 of the lowest paths, and a lower one may exist. Moves between sites and conformers are taken to be faster than the step. One calculator jumped between all these structures, which is the likely cause of any warning on its trajectory's energy.", "known_errors": ["Against 15 barriers of small molecules on Ru, Rh, Ir and NiAl, derived from measurements (three are those of functionals that match molecular beams, one of them RPBE), the mean absolute error was 0.41 eV (46% of the mean size) in rev-vdW-DF2, 0.50 (55%) in r²SCAN+rVV10, 0.35 (39%) in optB88-vdW and 0.16 (18%) in RPBE. On average rev-vdW-DF2 put the 7 from the gas 0.56 eV (77%) too low, the 5 splittings on the surface 0.29 eV (31%) too low and the 3 recombinations 0.28 eV (22%) too high. In rev-vdW-DF2, 29 differences between them of over 0.2 eV (0.87 on average) were 58% off, and 86% had the right sign. So rev-vdW-DF2 missed our pass mark (0.2 eV and 25%, with differences under 50% off and 85% right in sign). RPBE met it. Trends between faces are barely tested. No measured case had a halogen, a precursor or a large ligand, or was on Mo or a silicide.", "In all 26 whole reactions that were checked against tabulated enthalpies (of metal halides, carbonyls and RuO₄), all four methods put the way from the gaseous precursor to the film too far uphill, by a mean 1.6 to 1.9 eV a molecule (47% to 57% of the mean size). Their spread doesn't show this error, and how it's shared among the steps is unknown.", "A random 162 steps were searched again on PET-MAD alone, about three times as hard and from another seed. In rev-vdW-DF2 its top was over 0.1 eV lower (about 14% of a typical barrier) in 24, and that much higher in 11. Only 10 of the lower ones were converged saddles that lead to the products, and those were at most 0.5 eV lower.", "As a test of the program alone, VASP made r²SCAN+rVV10 single points on the same structures for 1099 steps of smaller fragments without spin. Its barriers differed from our DFT code's by a mean 0.004 eV (0.6% of their mean size), and by at most 0.03."], "outcome": "The top is a saddle that was converged on DFT's forces, with a negative curvature along its mode. DFT relaxations from its two sides gave the structures before and after it. Those could stop at 0.05 eV/Å, so either may be a shelf and no true minimum.", "top_above_the_reactants_eV": {"rev-vdW-DF2": 0.13, "r²SCAN+rVV10": 0.18, "optB88-vdW": 0.12, "RPBE": 0.21, "range": "0.09 eV, 56% of their mean size (0.06 eV without RPBE)"}, "reaction_energy_eV": {"rev-vdW-DF2": -0.27, "r²SCAN+rVV10": -0.26, "optB88-vdW": -0.27, "RPBE": -0.4, "range": "0.14 eV, 47% of their mean size (0.01 eV without RPBE)", "signs": "agree"}, "rates": {"about": "By transition-state theory, at kT/h over the highest in free energy of the top and the two sides, with no tunnelling, diffusion or count of equivalent paths. Where two fragments meet, a constant is per site, and is to be multiplied by both coverages. The adsorbate's atoms vibrate harmonically on a rigid slab, with imaginary modes and those under 50 cm⁻¹ raised to that, which understates the entropy of what is loosely bound.", "°C": [200, 300, 400], "forward": {"rev-vdW-DF2_zero_point_change_to_the_top_eV": 0.0, "rev-vdW-DF2_prefactor_over_the_top_at_300_°C_per_s": "2.8e+12", "log10_rate_constant_per_s": {"rev-vdW-DF2": [11.1, 11.4, 11.6], "r²SCAN+rVV10": [10.6, 10.9, 11.1], "optB88-vdW": [11.2, 11.5, 11.6], "RPBE": [10.3, 10.7, 10.9], "range": [0.9, 0.8, 0.7], "range_without_RPBE": [0.6, 0.6, 0.5]}}, "backward": {"rev-vdW-DF2_zero_point_change_to_the_top_eV": -0.01, "rev-vdW-DF2_prefactor_over_the_top_at_300_°C_per_s": "4.4e+12", "log10_rate_constant_per_s": {"rev-vdW-DF2": [8.5, 9.3, 9.8], "r²SCAN+rVV10": [8.1, 8.9, 9.5], "optB88-vdW": [8.7, 9.4, 9.9], "RPBE": [6.3, 7.4, 8.2], "range": [2.4, 2.0, 1.7], "range_without_RPBE": [0.6, 0.5, 0.4]}}}, "in_rev-vdW-DF2": {"apart": {"Ta(HI)(NH)I*": "Ta to 1 N and 4 Ta; I to 1 Ta; N to 2 Ta", "Ta(NH)I*": "Ta to 1 N and 4 Ta; N to 2 Ta", "HI*": "I to 2 Ta"}, "along_the_path": {"before": {"eV_against_the_top_on_the_structures_mesh": -0.03, "parting_Ta1–I2_Å": 2.98, "bonded": "Ta to 1 N and 4 Ta; I to 1 Ta; N to 2 Ta"}, "top": {"eV_against_the_top_on_the_structures_mesh": 0.0, "parting_Ta1–I2_Å": 3.33, "bonded": "Ta to 1 N and 4 Ta; I to 1 Ta (×2); N to 2 Ta"}, "after": {"eV_against_the_top_on_the_structures_mesh": -0.12, "parting_Ta1–I2_Å": 4.31, "bonded": "Ta to 1 N and 4 Ta; I to 1 Ta (×2); N to 2 Ta"}}, "at_the_top": {"bonds_to_the_slab_Å": {"Ta1–N(s)": [2.07], "Ta1–Ta(s)": [2.74, 2.81, 3.29, 3.31], "I2–Ta(s)": [3.32], "I4–Ta(s)": [2.94], "N5–Ta(s)": [2.16, 2.36]}, "own_bonds_Å": {"Ta1–I2": 3.33, "I2–H3": 1.69, "Ta1–I4": 2.86, "Ta1–N5": 2.02, "N5–H6": 1.03}, "bader_charge_e": -0.53, "bader_charges_e": {"Ta1": 1.16, "I2": 0.01, "H3": -0.09, "I4": -0.52, "N5": -1.47, "H6": 0.38}, "work_function_eV": {"clean": 4.28, "with_it": 3.8}, "d_band_centre_of_the_bonded_atoms_when_clean_eV": 0.88, "largest_move_of_a_slab_atom_Å": 0.19, "wavenumbers_cm-1": "33i 33 36 55 66 92 109 146 166 244 303 329 460 535 671 770 1764 3312", "structure_Å": "Ta1 0.00 0.00 1.24; I2 3.16 0.04 2.27; H3 3.31 1.31 3.37; I4 -0.93 -2.44 2.41; N5 -1.37 1.45 0.93; H6 -2.06 1.74 1.63; Ta(s) 0.88 0.36 -1.33; Ta(s) -2.60 0.34 -0.76; Ta(s) -0.49 -2.16 -0.48; Ta(s) -0.43 2.80 -0.47; N(s) 1.28 -1.17 0.11; Ta(s) 4.93 0.36 -0.52"}}, "run_times": ["a search for a fragment's poses with the learned potential PET-MAD (102 atoms): 696 s on 16 vCPUs (AMD EPYC).", "a search for a step's saddles with the learned potential PET-MAD (102 atoms): 3,616 s on 16 vCPUs (Intel Xeon).", "rev-vdW-DF2 search for a saddle and its ends in our DFT code, with the learned potential PET-MAD choosing the steps, 2 runs (102 atoms): 1,081 to 2,181 s each on 16 vCPUs (AMD EPYC, Intel Xeon).", "rev-vdW-DF2 relaxation of a slab in our DFT code (96 atoms): 72 s on 16 vCPUs (AMD EPYC).", "rev-vdW-DF2 single point on a slab in our DFT code, with a search for lower electronic states, 3 runs (96 to 102 atoms): 88 to 735 s each on 16 vCPUs (AMD EPYC, Intel Xeon).", "r²SCAN+rVV10 single point on a slab in our DFT code, with a search for lower electronic states, 2 runs (96 to 102 atoms): 280 to 1,081 s each on 16 vCPUs (AMD EPYC, Intel Xeon).", "optB88-vdW single point on a slab in our DFT code, with a search for lower electronic states, 2 runs (96 to 102 atoms): 127 to 195 s each on 16 vCPUs (AMD EPYC, Intel Xeon).", "RPBE single point on a slab in our DFT code, with a search for lower electronic states, 2 runs (96 to 102 atoms): 103 to 127 s each on 16 vCPUs (AMD EPYC, Intel Xeon).", "searches for saddles and their ends with a learned potential, and not DFT (102 atoms): 34 s on one shared H100.", "rev-vdW-DF2 force constants of an adsorbate by finite differences in our DFT code (102 atoms): 1,028 s on 16 vCPUs (AMD EPYC)."]}